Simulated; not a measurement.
{"series": "Knocking In, kicked with any ligands of its own, off a rearranged form of amorphous InGaZnO₄ with OH, along the normal, after a modification (OH replaced by Br)", "what_changes": "the coverage, and with it the site", "about": "These values are gathered from the members' own records, and the series may have further members that aren't given here. A pair of members is compared in the methods that have both. The methods disagree on it if two put it in opposite orders, each by more than any stated margin, and it's otherwise too close to tell if one is within that margin. Signs are counted likewise. A percentage is null where the mean size is within the margin. Agreement between methods doesn't show that they're right.", "quantities": [{"quantity": "the least kick that takes it off, in eV", "methods_and_checks": ["Molecular dynamics in r²SCAN in VASP, on few k-points, with each threshold found to within 3%. Where surfaces are compared, each has one site, chosen for its few bonds to the host, and beside a foreign atom if any is. It needn't be the easiest site. A group's atoms all get the same velocity, and the threshold for a recoil of just one of them could be quite different. A sample was searched again in other functionals. Three thresholds in r²SCAN were checked against electron-beam damage. A threshold's largest part is the energy to free an atom, which was checked by 24 elements' cohesive energies, without zero-point or spin–orbit terms. In r²SCAN those are a mean of 0.36 eV (6%) off, and the differences between elements 0.51 eV (25%), of which 94% have the right sign. The three thresholds meet the marks that were set beforehand, and those differences miss theirs, of 20%. Neither check has a surface of this sort, so it's unchecked."], "members": [{"member": "none: In from atom 69, with 6 bonds to O", "note": "In(OH)₃ leaves. Its own record lists doubts.", "r²SCAN": 9.97}, {"member": "1 in the cell, or 0.9 per nm²: InBr from atom 69, with 5 bonds to O", "note": "InBr(OH)₂ leaves. After a weaker kick it comes back while moving fast sideways, and might then bounce off. Its own record lists doubts.", "r²SCAN": 9.26}, {"member": "4 in the cell, or 3.4 per nm²: InBr from atom 70, with 4 bonds to O", "note": "InBrOZn(OH)₂ leaves. Its own record lists doubts.", "r²SCAN": 12.1}, {"member": "8 in the cell, or 6.9 per nm²: InBr from atom 70, with 5 bonds to Br and O", "note": "InBr₂ leaves. Its own record lists doubts.", "r²SCAN": 8.66}]}, {"quantity": "the frozen removal energy, in eV", "methods_and_checks": ["In VASP, on few k-points. The energy to take the kicked atoms far away with every atom frozen, theirs and the slab's, as single points on the r²SCAN structure. The slab and the free atoms are each neutral, and each the lowest that a few starting spins led to. The other methods start from r²SCAN's electronic states, and only rVV10 has long-range dispersion. Nothing relaxes, so it's more than a desorption energy. It can't be measured."], "members": [{"member": "none: In from atom 69, with 6 bonds to O", "note": "Its own record lists doubts.", "r²SCAN": 12.39, "r²SCAN+rVV10": 12.69, "PBEsol": 12.1, "RPBE": 10.17, "HSE06": 12.78}, {"member": "1 in the cell, or 0.9 per nm²: InBr from atom 69, with 5 bonds to O", "note": "Its own record lists doubts.", "r²SCAN": 8.35, "r²SCAN+rVV10": 8.75, "PBEsol": 7.91, "RPBE": 6.23, "HSE06": 8.53}, {"member": "4 in the cell, or 3.4 per nm²: InBr from atom 70, with 4 bonds to O", "note": "Its own record lists doubts.", "r²SCAN": 8.02, "r²SCAN+rVV10": 8.42, "PBEsol": 7.7, "RPBE": 5.98, "HSE06": 8.02}, {"member": "8 in the cell, or 6.9 per nm²: InBr from atom 70, with 5 bonds to Br and O", "note": "Its own record lists doubts.", "r²SCAN": 6.59, "r²SCAN+rVV10": 7.03, "PBEsol": 6.29, "RPBE": 4.71, "HSE06": 6.7}], "agreement": {"margin": 0.1, "all methods": {"on_each_member's_sign": {"agree": 4, "disagree": 0}, "on_each_pair's_order": {"agree": 6, "disagree": 0}}, "r²SCAN+rVV10 against r²SCAN": {"on_each_member's_sign": {"agree": 4, "disagree": 0}, "on_each_pair's_order": {"agree": 6, "disagree": 0}, "mean_difference": 0.385, "mean_absolute_difference_as_percent_of_the_mean_size": 4.4, "mean_absolute_difference_in_changes_between_members_as_percent_of_their_mean_size": 2.4}, "PBEsol against r²SCAN": {"on_each_member's_sign": {"agree": 4, "disagree": 0}, "on_each_pair's_order": {"agree": 6, "disagree": 0}, "mean_difference": -0.337, "mean_absolute_difference_as_percent_of_the_mean_size": 3.8, "mean_absolute_difference_in_changes_between_members_as_percent_of_their_mean_size": 2.7}, "RPBE against r²SCAN": {"on_each_member's_sign": {"agree": 4, "disagree": 0}, "on_each_pair's_order": {"agree": 6, "disagree": 0}, "mean_difference": -2.06, "mean_absolute_difference_as_percent_of_the_mean_size": 23.4, "mean_absolute_difference_in_changes_between_members_as_percent_of_their_mean_size": 6.2}, "HSE06 against r²SCAN": {"on_each_member's_sign": {"agree": 4, "disagree": 0}, "on_each_pair's_order": {"agree": 6, "disagree": 0}, "mean_difference": 0.17, "mean_absolute_difference_as_percent_of_the_mean_size": 1.9, "mean_absolute_difference_in_changes_between_members_as_percent_of_their_mean_size": 7.0}}}]}